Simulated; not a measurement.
{"formula": "In3Cr2Cl7", "space_group": "C2/m", "property": "orbital make-up of the electronic states", "method": {"name": "r²SCAN+U+rVV10 (U = 1 eV on Cr), with Löwdin's projections of the states", "program": "our DFT code", "known_error": "In our tests on eleven compounds of Cr to Ni, VASP's U, which acts on other orbitals than our DFT code's, gave the d states 1 to 9 points more of the valence edge, in one made the lowest empty state another band's, and moved the d states' centre up by up to 0.4 eV and the anion's p down by up to 0.6 in the five where those were compared, while another choice of orbitals often changes a share by 10 to 60% of itself."}, "notes": ["Our DFT code projects the states on free atoms' orbitals, made orthogonal by Löwdin's method, and our own script averages over energy, so counts and shares are approximate.", "A shell's centre is the mean energy of the middle 80% of its filled states, over all its element's atoms, and its marks are the means around their 10% and 90% points. Its count includes its share of the bonds, so a formally empty shell has one too.", "Energies are from the Fermi level, and states are counted down to −17 eV. A shell may have gaps between its marks, so its centre is a mean and needn't be a level. Weight in a distant band can pull a mark far out, and the centre too.", "The U lowers the filled states of the shell that it acts on and raises the empty ones, so these figures depend on its size.", "Densities of states are of both spins, and are converged to about 5%, except beside narrow peaks and in dips. Those at the Fermi level are averaged over about 0.1 eV, so beside a steep edge they take in its tail.", "The rest of the states lies in shells that aren't named, such as most elements' outer s, or in no orbital, as between the atoms. Most metals' empty p shells aren't projected on, so their neighbours' counts and shares take in part of that weight.", "These states are calculated without spin–orbit coupling, which would split In 5p.", "The remaining notes are on the crystal's structure and ground state.", "r²SCAN+U+rVV10 can choose the wrong magnetic order, or give one to a crystal that really has none.", "With a U, an order of the d orbitals can distort a crystal far more than it really does."], "caution": "The crystal's structure or ground state is in some doubt; see the notes after the results.", "structure": {"cell": {"a": 24.377, "b": 4.963, "c": 9.931, "beta": 90.9}, "sites": [["In", "4i", 0.303, 0, 0.1867], ["In", "4i", 0.3063, 0, 0.6901], ["In", "4i", 0.499, 0, 0.2422], ["Cr", "4i", 0.1, 0, 0.5043], ["Cr", "4i", 0.1008, 0, 0.003], ["Cl", "2a", 0, 0, 0], ["Cl", "2c", 0, 0, 0.5], ["Cl", "4i", 0.0982, 0, 0.7604], ["Cl", "4i", 0.1001, 0, 0.2442], ["Cl", "4i", 0.1981, 0, 0.4969], ["Cl", "4i", 0.201, 0, 0.9941], ["Cl", "4i", 0.4002, 0, 0.5008], ["Cl", "4i", 0.4003, 0, 0.9994]], "relaxed_in": "r²SCAN+U+rVV10 (U = 1 eV on Cr)", "starting_structure": "a calculated one from the Alexandria database"}, "values": {"filled_shells": {"In 5s": {"electrons_per_atom": 1.9, "centre_eV": -3.76, "lower_mark_eV": -6.4, "upper_mark_eV": -2.0}, "In 5p": {"electrons_per_atom": 0.7, "centre_eV": null, "lower_mark_eV": null, "upper_mark_eV": -2.3}, "Cr 3d": {"electrons_per_atom": 4.6, "centre_eV": -2.73, "lower_mark_eV": -5.8, "upper_mark_eV": -0.8}, "Cl 3p": {"electrons_per_atom": 5.5, "centre_eV": -4.59, "lower_mark_eV": -6.3, "upper_mark_eV": -2.9}}, "states_at_the_fermi_level_per_eV_per_atom": 0.074, "mean_states_per_eV_per_atom_in_ranges_from_the_fermi_level": {"−1.5 to 0 eV": 0.12, "−0.3 to 0 eV": 0.12, "0 to 0.3 eV": 0.12, "0 to 1.5 eV": 0.11}, "shares_at_the_fermi_level_percent": {"Cr 3d": 72, "Cl 3p": 17, "In 5p": 1, "the rest": 10}, "states_at_the_fermi_level_per_eV_per_atom_of_its_element": {"In 5s": 0.001, "In 5p": 0.003, "Cr 3d": 0.32, "Cl 3p": 0.022}}, "ground_state": {"method": "r²SCAN+U+rVV10", "program": "our DFT code", "energy_above_hull_meV_per_atom": 24, "magnetic_order": "ferromagnetic", "kind_of_order_is_decided_in_this_method": false}, "notes_on_the_results": {"notes": ["Part of In 5p lies far down, among the s bands, which pull its lower mark down to −14.8 eV, and can pull its centre too, which comes out at −5.46 eV, so neither is given as a value.", "Within 1.5 eV of the Fermi level the density of states, per eV and atom and averaged over about 0.1 eV, is highest (0.25) at the lower end of that range. Within 1.5 eV of the Fermi level it is lowest (0.050) at −1.30 eV.", "The remaining notes are on the crystal's structure and ground state.", "The crystal's relaxation began in space group I4/mmm with 12 atoms in the primitive cell, and didn't keep that symmetry.", "The magnetic order is undecided, since an order that lay near or below parallel spins in rougher runs has no final run on this structure.", "The electrons with a U may settle in several states, and this is the lowest that a search found in this cell.", "The crystal comes out as a metal with its U, which suits insulators: a U favours moments, and an order of charges or orbitals that would open a gap can be missed."]}, "run_times": {"this_property": ["Our DFT code, r²SCAN+U+rVV10 single point with density of states (48 atoms, 7×7×7 k-mesh, 14×14×14 k-mesh for the density of states, spin-polarised): 80 min on 32 vCPUs (Intel Xeon)."]}}